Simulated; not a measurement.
{"formula": "Li3Ag(NO3)4", "space_group": "R32", "property": "electric field gradients and quadrupole couplings", "method": {"name": "r²SCAN", "program": "dft", "known_error": "In our tests on 74 crystals, 83 quadrupole couplings of various elements lay typically 10% from the measured ones, and within 25% four times in five, though small ones can be far off."}, "notes": ["The gradients are for atoms at rest. Vzz is the tensor's principal value of largest size. A coupling is the size of eQVzz/h, for the isotope's tabulated quadrupole moment Q (Stone, IAEA, INDC(NDS)-0833, 2021). A site's number counts its element's sites in the structure's order.", "The remaining notes are on the crystal's structure and ground state.", "r²SCAN puts Cu's and Ag's filled d levels too high, so such a compound's gap is typically 0.8 to 1.5 eV too narrow, and can close."], "caution": "Some of these results are doubtful; see the notes after them.", "structure": {"cell": {"a": 9.645, "c": 7.784}, "sites": [["Li", "9d", 0.5349, 0, 0], ["Ag", "3a", 0, 0, 0], ["N", "3b", 0, 0, 0.5], ["N", "9e", 0.4622, 0, 0.5], ["O", "9e", 0.5917, 0, 0.5], ["O", "9e", 0.8703, 0, 0.5], ["O", "18f", -0.0003, 0.2046, 0.8146]], "relaxed_in": "r²SCAN", "starting_structure": "a calculated one from the Alexandria database"}, "values": {"sites": {"Li": {"Vzz_1e21_V_per_m2": 0.015, "asymmetry": 0.46, "isotope": "7Li", "quadrupole_coupling_size_MHz": 0.015, "highest_NQR_line_MHz": 0.008}, "Ag": {"Vzz_1e21_V_per_m2": -2.51, "asymmetry": 0.0}, "N1": {"Vzz_1e21_V_per_m2": -0.42, "asymmetry": 0.0, "Vzz_axis": "along c", "isotope": "14N", "quadrupole_coupling_size_MHz": 0.209, "highest_NQR_line_MHz": 0.157}, "N2": {"Vzz_1e21_V_per_m2": -0.79, "asymmetry": 0.23, "Vzz_axis": "along c", "isotope": "14N", "quadrupole_coupling_size_MHz": 0.392, "highest_NQR_line_MHz": 0.316}, "O1": {"Vzz_1e21_V_per_m2": 21.6, "asymmetry": 0.84, "isotope": "17O", "quadrupole_coupling_size_MHz": 13.4, "highest_NQR_line_MHz": 3.63}, "O2": {"Vzz_1e21_V_per_m2": 21.8, "asymmetry": 0.87, "isotope": "17O", "quadrupole_coupling_size_MHz": 13.5, "highest_NQR_line_MHz": 3.65}, "O3": {"Vzz_1e21_V_per_m2": 21.6, "asymmetry": 0.83, "isotope": "17O", "quadrupole_coupling_size_MHz": 13.4, "highest_NQR_line_MHz": 3.64}}}, "ground_state": {"method": "r²SCAN", "program": "dft", "energy_above_hull_meV_per_atom": 10, "magnetic_order": "none"}, "notes_on_the_results": {"notes": ["By Löwdin's projections, N1's p orbital along the axis of Vzz holds 1.14 electrons, and the two across it 0.98 each on average; N2's p orbital along the axis of Vzz holds 1.15 electrons, and the two across it 0.98 each on average. These counts move charge from anions to cations, so they compare only between sites with like neighbours, and to about 0.03 electron. In our tests an imbalance of under 0.2 electron followed the gradient poorly.", "Where the asymmetry is near 1, Vzz's sign and axis say little."]}, "run_times": {"this_property": ["r²SCAN single point with electric field gradients (20 atoms, 176 k-points): 33 s on 4 vCPUs (Intel Xeon).", "r²SCAN single point (20 atoms, 176 k-points): 44 s on 4 vCPUs (Intel Xeon).", "Together these used 5.1 vCPU-minutes."]}}